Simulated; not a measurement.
{"formula": "LaAlWO6", "space_group": "P312", "property": "effective masses", "method": {"name": "r²SCAN without spin–orbit coupling or phonons, as the bare bands' conductivity masses, averaged over each edge's carriers at 300 K", "program": "The DFT code and BoltzTraP2 26.3.1", "known_error": "We have no test on bands as narrow as its holes', whose masses depend strongly on the functional, and whose real carriers often hop as small polarons, while in our tests the electrons' masses of 12 semiconductors were 8% off HSE06's."}, "notes": ["A carrier's mass is the harmonic mean over directions.", "The distance to the next band is the least at one k-point, among the states within 0.1 eV of the edge.", "Spin–orbit coupling on its heavy atoms can change the masses markedly.", "The remaining notes are on the crystal's structure and ground state.", "In a wide-gap oxide of Ti, V, Nb, Ta, Mo or W, the gap in r²SCAN is typically 0 to 15% below the measured edge of absorption, by our tests."], "values": {"electron_mass_mₑ": 1.4, "electron_masses_by_direction_mₑ": {"in the ab plane": 1.2, "along c": 2.1}, "electron_density_of_states_mass_mₑ": 1.4, "effective_density_of_conduction_states_at_300_K_per_cm3": 4.1e+19, "conduction_bottom_at": "Γ", "distance_to_the_next_conduction_band_eV": 0.58, "hole_mass_mₑ": 3.8, "hole_masses_by_direction_mₑ": {"in the ab plane": 6.8, "along c": 2.1}, "hole_density_of_states_mass_mₑ": 5.1, "effective_density_of_valence_states_at_300_K_per_cm3": 2.9e+20, "valence_top_at": "Γ", "distance_to_the_next_valence_band_eV": 0.07}, "structure": {"cell": {"a": 5.065, "c": 5.185}, "sites": [["La", "1a", 0, 0, 0], ["Al", "1d", "1/3", "2/3", 0.5], ["W", "1f", "2/3", "1/3", 0.5], ["O", "6l", 0.002, 0.3804, 0.7057]], "relaxed_in": "r²SCAN", "starting_structure": "a calculated one from the Alexandria database"}, "ground_state": {"method": "r²SCAN", "program": "dft", "energy_above_hull_meV_per_atom": 41, "magnetic_order": "none"}, "run_times": {"this_property": ["r²SCAN single point with band energies, 2 runs (9 atoms, 96 k-points): 8 s (bands at 22 k-points) and 14 s (bands at 65 k-points) on 4 vCPUs (AMD EPYC).", "r²SCAN single point with band energies, 3 runs (9 atoms, 96 k-points): from 10 s (bands at 320 k-points) to 12 s (bands at 263 k-points) on 16 vCPUs (AMD EPYC), summing to 33 s.", "BoltzTraP2, band interpolation and Boltzmann transport (9 atoms, 6 bands, 318 irreducible k-points): 8 s on 4 vCPUs (Intel Xeon).", "Together these used 11 vCPU-minutes."]}}